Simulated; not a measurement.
{"formula": "K2CeBr4F2", "space_group": "C2/m", "property": "Bader charges", "method": {"name": "r²SCAN+rVV10, with Bader's analysis of the density", "program": "our DFT code", "known_error": "In our tests on over 100 crystals, our DFT code's and VASP's mean charges of an element differed by 0.01 e in the median, and by about 0.3 e at most, in perchlorates, where our DFT code's match a calculation with all the electrons."}, "notes": ["A Bader charge is not an oxidation state: in a salt it's usually smaller, and in an alloy it also counts how the atoms share the space.", "Our own script averages the atoms' charges, and gives any maximum of the density on a bond between two like atoms of a non-metal or metalloid to those atoms.", "The remaining notes are on the crystal's structure and ground state.", "The gap of a halide in r²SCAN+rVV10 is typically 25 to 35% too narrow, by our tests."], "values": {"mean_charges_e": {"K": 0.88, "Ce": 2.28, "Br": -0.66, "F": -0.7}, "mean_basin_volumes_Å3": {"K": 22.2, "Ce": 17.7, "Br": 38.7, "F": 17.9}}, "structure": {"cell": {"a": 11.665, "b": 7.83, "c": 5.645, "beta": 101.23}, "sites": [["K", "4i", 0.3268, 0, 0.6743], ["Ce", "2a", 0, 0, 0], ["Br", "8j", 0.1091, 0.2634, 0.7864], ["F", "4i", 0.142, 0, 0.2906]], "relaxed_in": "r²SCAN+rVV10", "starting_structure": "a calculated one from the Alexandria database"}, "ground_state": {"method": "r²SCAN+rVV10", "program": "our DFT code", "energy_above_hull_meV_per_atom": 85, "magnetic_order": "none"}, "run_times": {"this_property": ["Our DFT code, r²SCAN+rVV10 single point with Bader charges (9 atoms, 180 k-points): 40 s on 16 vCPUs (Intel Xeon)."]}}